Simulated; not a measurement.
{"formula": "Na2NiO2", "space_group": "Cmc2_1", "property": "infrared spectrum", "method": {"name": "r²SCAN+U (U = 2.4 eV on Ni), from the harmonic vibrations at Γ and the Born charges", "program": "dft", "known_error": "In our tests of r²SCAN on 200 measured infrared and Raman lines of 41 crystals, half of the frequencies were within 1.6% and nine in ten within 7%, soft ones worst, but no intensity was compared with a measurement."}, "notes": ["By symmetry, the optical modes are 5A2, seen in Raman spectra alone; and 9A1 + 4B1 + 9B2, seen in both Raman and infrared spectra.", "Only a few kinds of bond are examined in naming a mode's motion, so it may also stretch others.", "The lines are at their harmonic, transverse frequencies. Stability away from Γ wasn't calculated. Intensities are areas, averaged over directions and for a mole of the formula as it's written. A relative one has the largest as 100, and is null where symmetry forbids the line. Brackets give the direction of the field that is absorbed. Only the main shares of the kinetic energy are given.", "The remaining notes are on the crystal's structure and ground state.", "In a compound of low-spin Fe, Co or Ni without moments, the gap in r²SCAN+U can be too wide as well as too narrow."], "structure": {"cell": {"a": 2.811, "b": 10.034, "c": 8.233}, "sites": [["Na", "4a", 0, 0.1041, 0], ["Na", "4a", 0, 0.3501, 0.1781], ["Ni", "4a", 0, 0.3785, 0.8459], ["O", "4a", 0, 0.0199, 0.2578], ["O", "4a", 0, 0.2212, 0.4406]], "relaxed_in": "r²SCAN+U (U = 2.4 eV on Ni)", "starting_structure": "a measured one from the Crystallography Open Database"}, "values": {"infrared_active_lines": 22, "strongest_line_cm-1": 539, "its_intensity_km_per_mol": 857, "total_intensity_km_per_mol": 1606, "highest_polar_longitudinal_frequency_cm-1": 678, "lines": [{"frequency_cm-1": 34, "symmetry": "A2", "relative_intensity": null, "raman_active": true, "kinetic_energy": "Ni 44%, Na 32%, O 23%"}, {"frequency_cm-1": 119, "symmetry": "A1 (∥ c)", "relative_intensity": 0, "raman_active": true, "kinetic_energy": "Ni 61%, O 25%"}, {"frequency_cm-1": 146, "symmetry": "A2", "relative_intensity": null, "raman_active": true, "kinetic_energy": "Na 98%"}, {"frequency_cm-1": 146, "symmetry": "B1 (∥ a)", "relative_intensity": 0, "raman_active": true, "kinetic_energy": "Na 98%"}, {"frequency_cm-1": 157, "symmetry": "B2 (∥ b)", "relative_intensity": 0, "raman_active": true, "kinetic_energy": "Ni 65%, O 27%"}, {"frequency_cm-1": 166, "symmetry": "A2", "relative_intensity": null, "raman_active": true, "kinetic_energy": "Na 68%, Ni 25%"}, {"frequency_cm-1": 170, "symmetry": "B1 (∥ a)", "relative_intensity": 7, "raman_active": true, "kinetic_energy": "Na 67%, Ni 26%"}, {"frequency_cm-1": 175, "symmetry": "A1 (∥ c)", "relative_intensity": 1, "raman_active": true, "kinetic_energy": "Na 90%"}, {"frequency_cm-1": 189, "symmetry": "A1 (∥ c)", "relative_intensity": 7, "raman_active": true, "kinetic_energy": "O 49%, Na 41%"}, {"frequency_cm-1": 207, "symmetry": "B2 (∥ b)", "relative_intensity": 3, "raman_active": true, "kinetic_energy": "Na 91%"}, {"frequency_cm-1": 223, "symmetry": "B2 (∥ b)", "relative_intensity": 4, "raman_active": true, "kinetic_energy": "O 47%, Na 43%"}, {"frequency_cm-1": 238, "symmetry": "A1 (∥ c)", "relative_intensity": 6, "raman_active": true, "kinetic_energy": "Na 77%, O 15%"}, {"frequency_cm-1": 240, "symmetry": "B2 (∥ b)", "relative_intensity": 7, "raman_active": true, "kinetic_energy": "Na 65%, Ni 20%"}, {"frequency_cm-1": 255, "symmetry": "B2 (∥ b)", "relative_intensity": 2, "raman_active": true, "kinetic_energy": "Na 92%"}, {"frequency_cm-1": 282, "symmetry": "A1 (∥ c)", "relative_intensity": 0, "raman_active": true, "kinetic_energy": "Na 85%"}, {"frequency_cm-1": 286, "symmetry": "A1 (∥ c)", "relative_intensity": 0, "raman_active": true, "kinetic_energy": "Na 45%, O 35%, Ni 20%"}, {"frequency_cm-1": 321, "symmetry": "B2 (∥ b)", "relative_intensity": 0, "raman_active": true, "kinetic_energy": "Na 55%, O 38%"}, {"frequency_cm-1": 377, "symmetry": "B2 (∥ b)", "relative_intensity": 5, "raman_active": true, "kinetic_energy": "O 77%"}, {"frequency_cm-1": 382, "symmetry": "A1 (∥ c)", "relative_intensity": 6, "raman_active": true, "kinetic_energy": "O 72%"}, {"frequency_cm-1": 483, "symmetry": "B1 (∥ a)", "relative_intensity": 0, "raman_active": true, "kinetic_energy": "O 99%", "motion": "stretches Ni–O"}, {"frequency_cm-1": 484, "symmetry": "A2", "relative_intensity": null, "raman_active": true, "kinetic_energy": "O 99%", "motion": "stretches Ni–O"}, {"frequency_cm-1": 539, "symmetry": "A2", "relative_intensity": null, "raman_active": true, "kinetic_energy": "O 69%, Ni 30%", "motion": "stretches Ni–O"}, {"frequency_cm-1": 539, "symmetry": "B1 (∥ a)", "relative_intensity": 100, "raman_active": true, "kinetic_energy": "O 69%, Ni 30%", "motion": "stretches Ni–O"}, {"frequency_cm-1": 586, "symmetry": "A1 (∥ c)", "relative_intensity": 5, "raman_active": true, "kinetic_energy": "O 89%", "motion": "stretches Ni–O"}, {"frequency_cm-1": 601, "symmetry": "B2 (∥ b)", "relative_intensity": 7, "raman_active": true, "kinetic_energy": "O 91%", "motion": "stretches Ni–O"}, {"frequency_cm-1": 603, "symmetry": "A1 (∥ c)", "relative_intensity": 9, "raman_active": true, "kinetic_energy": "O 79%, Ni 21%", "motion": "stretches Ni–O"}, {"frequency_cm-1": 619, "symmetry": "B2 (∥ b)", "relative_intensity": 16, "raman_active": true, "kinetic_energy": "O 77%, Ni 22%", "motion": "stretches Ni–O"}]}, "ground_state": {"method": "r²SCAN+U", "program": "dft", "energy_above_hull_meV_per_atom": 0, "magnetic_order": "none"}, "notes_on_the_results": {"notes": ["The Born charges, as means over directions and each element's atoms, are 1.08 for Na, 1.15 for Ni and −1.65 for O. A line's dipole needn't follow from the mean Born charges, since their principal values run from −0.53 to 2.90 for Ni and from −2.41 to −0.79 for O."]}, "run_times": {"this_property": ["r²SCAN+U DFPT Γ-point phonons, permittivity and Born charges with their ground state (10 atoms, 144 k-points, further k-points of its own for the field's response): 48 s on 16 vCPUs (Intel Xeon)."]}}